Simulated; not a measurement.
{"formula": "Cs2BaNp2O7", "space_group": "I4/mmm", "property": "magnetic ground state among collinear orders", "method": {"name": "r²SCAN", "program": "dft", "known_error": "On compounds of Ce, Yb and the actinides in our tests, it told rightly whether a magnet has a net moment or is an antiferromagnet in 29 of 41, and gave moments to 30 of 43 that have no magnetic order."}, "notes": ["The moments are spins alone, and a site's is that within a sphere whose radius is about 0.4 of its atom's shortest bond.", "A label such as O2 counts that element's sites, in the structure's order.", "The values with spin–orbit coupling rest on a further run, with no atom moved and the spins started along c. All the others leave it out. A small change in an actinide's spin doesn't show that the coupling matters little.", "A partly filled 5f shell has several states in r²SCAN, and a calculation can end in one that is up to 0.1 eV per atom above the lowest, with another gap and another ranking of the magnetic orders.", "The moments on neptunium are the spins alone, without the orbital moment, which opposes the spin and is usually as large or larger. The real moments on neptunium, and their order, may be quite different, or they may vanish.", "r²SCAN puts the filled 5f levels of neptunium too high and the empty ones too low, so the real gap may be much wider than r²SCAN's, as it was by 1.5 to 2 eV in our tests of three dioxides.", "The ground state's two gaps alone don't show whether spin–orbit coupling has inverted the bands.", "With spin–orbit coupling a gap in r²SCAN is usually too narrow, unless the bands are inverted, so it needn't be nearer the real one than the gap without."], "caution": "Some of these results are doubtful; see the notes after them.", "values": {"magnetic_order": "antiferromagnetic", "kind_of_order_is_decided_in_this_method": true, "net_moment_μB_per_formula_unit": 0.0, "site_moments_μB": {"Np": [1.73, -1.73], "O2": [0.1, -0.1]}, "with_spin_orbit": {"sizes_of_spin_moments_μB": {"Np": 1.57}}, "without_it_on_the_same_k_points": {"sizes_of_spin_moments_μB": {"Np": 1.73}}, "list_of_orders": [{"order": "the ground state's order (spins opposed in all of the Np–Np pairs at 4.30 Å, all at 4.39 Å and half at 8.08 Å)", "energy_meV_per_magnetic_atom": -17.8}, {"order": "spins opposed in all of the Np–Np pairs at 4.30 Å, half at 4.39 Å and half at 8.08 Å", "energy_meV_per_magnetic_atom": -17.8}, {"order": "spins opposed in all of the Np–Np pairs at 4.30 Å, none at 4.39 Å and none at 8.08 Å", "energy_meV_per_magnetic_atom": -17.7}, {"order": "spins opposed in all of the Np–Np pairs at 4.30 Å, none at 4.39 Å and all at 8.08 Å", "energy_meV_per_magnetic_atom": -17.4}, {"order": "parallel spins", "energy_meV_per_magnetic_atom": 0}]}, "structure": {"cell": {"a": 4.396, "c": 23.516}, "sites": [["Cs", "4e", 0, 0, 0.1911], ["Ba", "2a", 0, 0, 0], ["Np", "4e", 0, 0, 0.4086], ["O", "2b", 0, 0, 0.5], ["O", "4e", 0, 0, 0.3257], ["O", "8g", 0, 0.5, 0.0835]], "relaxed_in": "r²SCAN", "starting_structure": "a calculated one from the Alexandria database"}, "ground_state": {"method": "r²SCAN", "program": "dft", "energy_above_hull_meV_per_atom": 24}, "notes_on_the_results": {"notes": ["By their coarse meshes of k-points, the list's energies can be several meV off.", "Spins are opposed in all of the Np–Np pairs at 4.30 Å and in all at 4.40 Å. The pairs that O bridges at over 140° are Np–O–Np at 4.30 Å (180°) and 4.40 Å (170°), all opposed.", "This is the lowest state found from nine collinear starts. The list's distances and energies, per Np, are from rougher runs with fewer k-points, on the structure relaxed from parallel spins. With the two compared states relaxed and with the full k-points, this state lies 18.5 meV per Np below parallel spins. In rougher runs, whose k-points may differ, another magnetic order lies only 0.1 meV per Np above the one that is given, and has a gap in r²SCAN that is about 0.3 eV narrower. The list leaves out further states, from −0.1 up. In the list, the states at −17.7 and 0 are metals."]}}